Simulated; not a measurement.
{"formula": "Sr2YHfAs4", "space_group": "P2/m", "property": "relaxed structure and formation energy", "method": {"name": "r²SCAN+rVV10", "program": "dft"}, "notes": ["A learned potential took the relaxation's first steps, and DFT finished it. No distortion of lower symmetry was looked for, except any that an order of spins or orbitals brings, so the crystal may be unstable against one.", "The values with spin–orbit coupling rest on a further run, with no atom moved. All the others leave it out.", "The hull is built from a list of measured and predicted phases of these elements, in the same method. Most of those were relaxed by a learned potential and then loosely by DFT, which in a few left the potential's cell as it was.", "In our tests the cohesive energies of 22 transition metals missed by 0.4 eV per atom on average, and a compound carries its elements' errors in proportion.", "The states at the Fermi level are averaged over about 0.1 eV.", "A label such as Sr1 counts that element's sites, in the structure's order.", "Our list of phases has no other structure of this formula, so none was compared."], "structure": {"cell": {"a": 7.135, "b": 4.098, "c": 7.458, "beta": 108.34}, "sites": [["Sr", "1a", 0, 0, 0], ["Sr", "1e", 0.5, 0.5, 0], ["Y", "1f", 0, 0.5, 0.5], ["Hf", "1g", 0.5, 0, 0.5], ["As", "2m", 0.2535, 0, 0.7186], ["As", "2n", 0.2748, 0.5, 0.287]], "relaxed_in": "r²SCAN+rVV10", "before_relaxation": {"source": "a calculated one from the Alexandria database", "space_group": "P2/m", "cell": {"a": 7.187, "b": 4.125, "c": 7.512, "beta": 108.34}, "sites": [["Sr", "1a", 0, 0, 0], ["Sr", "1e", 0.5, 0.5, 0], ["Y", "1f", 0, 0.5, 0.5], ["Hf", "1g", 0.5, 0, 0.5], ["As", "2m", 0.2535, 0, 0.718], ["As", "2n", 0.2753, 0.5, 0.2877]]}}, "values": {"formation_energy_eV_per_atom": -1.39, "energy_above_hull_meV_per_atom": 62, "cohesive_energy_eV_per_atom": 4.78, "band_gap_eV": 0.0, "states_at_fermi_level_per_eV_per_atom": 0.34, "unenhanced_sommerfeld_coefficient_mJ_per_K2_per_mol_of_atoms": 0.8, "density_g_per_cm3": 5.95, "volume_Å3_per_atom": 25.87, "magnetic_order": "none", "formation_energy_with_spin_orbit_eV_per_atom": -1.391, "band_gap_with_spin_orbit_eV": 0.0, "states_at_fermi_level_with_spin_orbit_per_eV_per_atom": 0.34, "dimensions_of_bonding": 3, "is_polar": false, "nearest_neighbours_Å": {"Hf–As": 2.75, "Y–As": 2.88, "Sr–As": 3.05}, "neighbours": {"Sr1": "6 As (4 at 3.16 and 2 at 3.17 Å) [SrAs₆ octahedron, angles 81 to 99°]", "Sr2": "6 As (2 at 3.05 and 4 at 3.06 Å) [SrAs₆ octahedron, angles 81 to 99°]", "Y": "6 As (4 at 2.88 and 2 at 2.89 Å) [YAs₆ octahedron, angles 84 to 96°]", "Hf": "6 As (2 at 2.75 and 4 at 2.77 Å) [HfAs₆ octahedron, angles 85 to 95°]", "As1": "1 Hf at 2.75 Å, 2 Y at 2.88 Å and 3 Sr (2 at 3.06 and 1 at 3.17 Å)", "As2": "2 Hf at 2.77 Å, 1 Y at 2.89 Å and 3 Sr (1 at 3.05 and 2 at 3.16 Å)"}, "lowest_mixture_of_other_formulas": [{"formula": "SrHfAs2", "space_group": "R-3m", "share_of_atoms": 0.5, "formation_energy_eV_per_atom": -1.34, "structure_is_from": "Alexandria"}, {"formula": "SrAs", "space_group": "P-62m", "share_of_atoms": 0.25, "formation_energy_eV_per_atom": -1.297, "structure_is_from": "the Materials Project"}, {"formula": "YAs", "space_group": "Fm-3m", "share_of_atoms": 0.25, "formation_energy_eV_per_atom": -1.831, "structure_is_from": "the Materials Project"}], "energy_above_that_mixture_meV_per_atom": 62}, "notes_on_the_results": {"notes": ["Through its 6 As, Sr1 shares edges with 6 Sr, 4 Y and 2 Hf, and corners with 6 Hf. Through its 6 As, Sr2 shares edges with 6 Sr, 2 Y and 4 Hf, and corners with 6 Y. Through its 6 As, Y shares edges with 6 Sr, 2 Y and 4 Hf, and corners with 6 Sr. Through its 6 As, Hf shares edges with 6 Sr, 4 Y and 2 Hf, and corners with 6 Sr.", "The formation energy is relative to fcc Sr (ferromagnetic in r²SCAN+rVV10, unlike the real metal; the moments lower that metal by about 8 meV per Sr atom), hcp Y (ferromagnetic in r²SCAN+rVV10, unlike the real metal; the moments lower that metal by about 40 meV per Y atom), hcp Hf and grey As.", "No moments survive from a start with parallel spins."], "on_the_method": {"known_error": "On compounds with a large volume per atom in our tests, it missed measured formation enthalpies by 0.06 eV per atom and volumes by 1.7% on average. Its competing phases and elements may have used any of our builds. Put on one zero, their energies agreed within 0.13 meV per atom in nine of ten, but about one magnetic run in fifty ended in another state."}}, "run_times": {"relaxation_and_ground_state": ["The learned potential PET-MAD, first guess at the structure, which DFT may not use (8 atoms): 8 s on 4 vCPUs (AMD EPYC).", "r²SCAN+rVV10 single point, 2 runs (8 atoms): 15 s (50 k-points, spin-polarised) and 15 s (144 k-points, light settings) on 4 vCPUs (AMD EPYC).", "r²SCAN+rVV10 single point, 2 runs (8 atoms): 7 s (144 k-points, spin-polarised, light settings) and 13 s (420 k-points) on 16 vCPUs (AMD EPYC).", "r²SCAN+rVV10 relaxation (8 atoms, 200 k-points, 4 steps): 12 s on 16 vCPUs (AMD EPYC).", "r²SCAN+rVV10 single point with band energies (8 atoms, 240 k-points, bands at 324 k-points): 15 s on 16 vCPUs (AMD EPYC).", "r²SCAN+rVV10 single point with density of states (8 atoms, 96 k-points, 768-point k-mesh for the density of states): 11 s on 16 vCPUs (AMD EPYC).", "r²SCAN+rVV10+SOC single point with density of states (8 atoms, 96 k-points, 768-point k-mesh for the density of states): 39 s on 16 vCPUs (AMD EPYC).", "Together these used 28 vCPU-minutes."]}}